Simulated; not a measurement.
{"formula": "YNi5Al", "space_group": "Pnma", "property": "Bader charges", "method": {"name": "r²SCAN, with Bader's analysis of the density", "program": "our DFT code", "known_error": "In our tests on over 100 crystals, our DFT code's and VASP's mean charges of an element differed by 0.01 e in the median, and by about 0.3 e at most, in perchlorates, where our DFT code's match a calculation with all the electrons."}, "notes": ["Sites are numbered by element in the order of the structure's list, and are given only where an element's atoms differ by 0.05 e or more.", "A Bader charge is not an oxidation state: in a salt it's usually smaller, and in an alloy it also counts how the atoms share the space.", "Our own script averages the atoms' charges, and gives any maximum of the density on a bond between two like atoms of a non-metal or metalloid to those atoms.", "Electrons between the atoms, as in an electride, count as an atom's unless the density has a maximum there."], "caution": "The crystal's structure or ground state is in some doubt; see the notes after the results.", "values": {"mean_charges_e": {"Y": 1.67, "Ni": -0.64, "Al": 1.54}, "charges_of_unlike_sites_e": {"Ni1": -0.55, "Ni2": -0.55, "Ni3": -0.86, "Ni4": -0.63}, "mean_basin_volumes_Å3": {"Y": 13.5, "Ni": 14.1, "Al": 8.2}}, "structure": {"cell": {"a": 7.828, "b": 4.742, "c": 9.919}, "sites": [["Y", "4c", 0.2471, 0.25, 0.0589], ["Ni", "4c", 0.0942, 0.25, 0.5162], ["Ni", "4c", 0.1868, 0.25, 0.7493], ["Ni", "4c", 0.4512, 0.25, 0.5945], ["Ni", "8d", 0.0661, 0.0046, 0.3057], ["Al", "4c", 0.3583, 0.25, 0.3588]], "relaxed_in": "r²SCAN", "starting_structure": "a calculated one from the Alexandria database"}, "ground_state": {"method": "r²SCAN", "program": "our DFT code", "energy_above_hull_meV_per_atom": 39, "magnetic_order": "antiferromagnetic", "kind_of_order_is_decided_in_this_method": false}, "notes_on_the_results": {"notes": ["The remaining notes are on the crystal's structure and ground state.", "The magnetic order is undecided, since the lowest states are too close to rank with confidence. DFT often gives a metal weak moments that the real one lacks, so this one's may not be real."]}, "run_times": {"this_property": ["Our DFT code, r²SCAN single point with Bader charges (28 atoms, 240 k-points, spin-polarised): 11 min on 16 vCPUs (Intel Xeon)."]}}